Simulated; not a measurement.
{"formula": "Ca2La3Pt2", "space_group": "C2/m", "property": "relaxed structure and formation energy", "method": {"name": "r²SCAN", "program": "our DFT code", "known_error": "On alloys and other crystals with few anions or none in our tests, it missed measured formation enthalpies by 0.05 eV per atom and volumes by 1.5% on average. Its competing phases and elements may have used any of our builds. Put on one zero, their energies agreed within 0.13 meV per atom in nine of ten, but about one magnetic run in fifty ended in another state."}, "notes": ["A learned potential took the relaxation's first steps, and DFT finished it. No distortion of lower symmetry was looked for, except any that an order of spins or orbitals brings, so the crystal may be unstable against one.", "The values with spin–orbit coupling rest on a further run, with no atom moved. All the others leave it out. In our tests on six compounds, our DFT code and VASP differed by 0.01 eV per atom on average in the coupling's effect on the formation energy.", "The hull is built from a list of measured and predicted phases of these elements, in the same method. Most of those were relaxed by a learned potential and then loosely by DFT, which in a few left the potential's cell as it was.", "In our tests the cohesive energies of 22 transition metals missed by 0.4 eV per atom on average, and a compound carries its elements' errors in proportion.", "The states at the Fermi level are averaged over about 0.1 eV.", "A label such as La1 counts that element's sites, in the structure's order.", "The formation energy is relative to fcc Ca, double hcp La and fcc Pt.", "Our list of phases has no other structure of this formula, so none was compared."], "structure": {"cell": {"a": 13.335, "b": 3.972, "c": 9.63, "beta": 119.1}, "sites": [["Ca", "4i", 0.3206, 0, 0.1918], ["La", "2a", 0, 0, 0], ["La", "4i", 0.117, 0, 0.4338], ["Pt", "4i", 0.3305, 0, 0.7484]], "relaxed_in": "r²SCAN", "before_relaxation": {"source": "a calculated one from the Alexandria database", "space_group": "C2/m", "cell": {"a": 13.144, "b": 4.013, "c": 9.508, "beta": 118.17}, "sites": [["Ca", "4i", 0.325, 0, 0.1905], ["La", "2a", 0, 0, 0], ["La", "4i", 0.1174, 0, 0.4352], ["Pt", "4i", 0.331, 0, 0.7524]]}}, "values": {"formation_energy_eV_per_atom": -0.749, "energy_above_hull_meV_per_atom": 34, "cohesive_energy_eV_per_atom": 4.65, "band_gap_eV": 0.0, "states_at_fermi_level_per_eV_per_atom": 0.7, "unenhanced_sommerfeld_coefficient_mJ_per_K2_per_mol_of_atoms": 1.64, "density_g_per_cm3": 6.61, "volume_Å3_per_atom": 31.83, "magnetic_order": "none", "formation_energy_with_spin_orbit_eV_per_atom": -0.732, "band_gap_with_spin_orbit_eV": 0.0, "states_at_fermi_level_with_spin_orbit_per_eV_per_atom": 0.68, "dimensions_of_bonding": 3, "is_polar": false, "nearest_neighbours_Å": {"La–Pt": 2.95, "Ca–Pt": 3.08}, "neighbours": {"Ca": "2 Pt at 3.08 Å (80° apart), 3 La (1 at 3.74 and 2 at 3.84 Å) and 4 Ca (2 at 3.79 and 2 at 3.97 Å)", "La1": "4 Pt at 3.10 Å, 4 La (2 at 3.68 and 2 at 3.97 Å) and 2 Ca at 3.74 Å", "La2": "3 Pt (2 at 2.95 and 1 at 2.98 Å), 6 La at 3.68 to 3.97 Å and 2 Ca at 3.84 Å", "Pt": "5 La (2 at 2.95, 1 at 2.98 and 2 at 3.10 Å) and 2 Ca at 3.08 Å"}, "shortest_distances_of_other_pairs_Å": {"Pt–Pt": 3.97}, "lowest_mixture_of_other_formulas": [{"formula": "La7Pt3", "space_group": "P6_3mc", "share_of_atoms": 0.519, "formation_energy_eV_per_atom": -0.844, "structure_is_from": "the Materials Project"}, {"formula": "Ca4LaPt2", "space_group": "C2/c", "share_of_atoms": 0.455, "formation_energy_eV_per_atom": -0.759, "structure_is_from": "our own calculations"}, {"formula": "Ca", "share_of_atoms": 0.026}], "energy_above_that_mixture_meV_per_atom": 34}, "notes_on_the_results": {"notes": ["The relaxed crystal is itself among the listed phases, one from Alexandria.", "No lower state came from starting with parallel spins."]}, "run_times": {"relaxation_and_ground_state": ["The learned potential PET-MAD, first guess at the structure, which DFT may not use (7 atoms): 13 s on 4 vCPUs (AMD EPYC).", "Our DFT code, r²SCAN single point, 4 runs (7 atoms): from 14 s (144 k-points, light settings) to 34 s (48 k-points, spin-polarised) on 4 vCPUs (AMD EPYC), summing to 1.7 min.", "Our DFT code, r²SCAN single point (7 atoms, 432 k-points): 14 s on 16 vCPUs (AMD EPYC).", "Our DFT code, r²SCAN relaxation (7 atoms, 189 k-points, 6 steps): 16 s on 16 vCPUs (AMD EPYC).", "Our DFT code, r²SCAN single point with band energies (7 atoms, 200 k-points, bands at 283 k-points): 15 s on 16 vCPUs (AMD EPYC).", "Our DFT code, r²SCAN single point with density of states (7 atoms, 108 k-points, 864-point k-mesh for the density of states): 10 s on 16 vCPUs (AMD EPYC).", "Our DFT code, r²SCAN+SOC single point with density of states (7 atoms, 108 k-points, 864-point k-mesh for the density of states): 32 s on 16 vCPUs (AMD EPYC).", "Together these used 31 vCPU-minutes."]}}